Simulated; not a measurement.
{"formula": "Sr2P6O17", "space_group": "P2_1", "property": "point defect", "of": {"defect": "Gd on Sr's site", "site": ["Sr", "2a", 0.19, 0, 0.3784]}, "method": {"name": "HSE06 supercell at one k-point, with the atoms held where r²SCAN left them after a search in PBEsol, and corrected for its size, with the 4f electrons of Gd held in the core, as many as Gd³⁺ has", "program": "VASP 6.6.1, with our DFT code for the band gap and the permittivities, and pydefect 0.10.1 for the correction", "known_error": "This sort of defect wasn't checked systematically, but donors' levels deeper than 0.1 eV were 0.3 eV from measured ones on average, and anion vacancies' 0.5 eV; any level at which the 4f shell of Gd gains or loses an electron is missing, and so is any charge that needs one."}, "notes": ["The 4f electrons of Gd are held in the core, so any band edge, level or trapping that they would bring is left out.", "This Gd has its usual valence at a charge of +1, so at −1 the last electrons may be trapped on the host's atoms beside it. Only the nearest neighbours are listed, so longer bonds may be left out.", "The remaining notes are on the crystal's structure and ground state.", "The gap in r²SCAN is typically 20 to 30% too narrow, by our tests."], "caution": "Some of these results are doubtful; see the notes after them.", "values": {"host_band_gap_eV": 7.49, "stable_charges": [1, -1], "transition_levels": [{"charges": "+1/-1", "above_valence_band_eV": 5.0, "below_conduction_band_eV": 2.48}]}, "structure": {"cell": {"a": 7.189, "b": 13.318, "c": 7.204, "beta": 105.33}, "sites": [["Sr", "2a", 0.19, 0, 0.3784], ["Sr", "2a", 0.2155, 0.7143, 0.6716], ["P", "2a", 0.0134, 0.7799, 0.1016], ["P", "2a", 0.2425, 0.4595, 0.0228], ["P", "2a", 0.2592, 0.4911, 0.4466], ["P", "2a", 0.318, 0.2695, 0.4985], ["P", "2a", 0.3243, 0.9666, 0.8817], ["P", "2a", 0.34, 0.1811, 0.8839], ["O", "2a", 0.079, 0.8212, 0.3], ["O", "2a", 0.0946, 0.552, 0.4727], ["O", "2a", 0.1238, 0.1846, 0.8908], ["O", "2a", 0.1443, 0.5239, 0.8617], ["O", "2a", 0.1464, 0.7505, 0.9882], ["O", "2a", 0.1521, 0.3537, 0.031], ["O", "2a", 0.1693, 0.1924, 0.4134], ["O", "2a", 0.2064, 0.3754, 0.4618], ["O", "2a", 0.2269, 0.979, 0.0359], ["O", "2a", 0.2553, 0.5065, 0.2223], ["O", "2a", 0.2469, 0.9033, 0.7091], ["O", "2a", 0.3517, 0.076, 0.7856], ["O", "2a", 0.3634, 0.2614, 0.7338], ["O", "2a", 0.4564, 0.5155, 0.5623], ["O", "2a", 0.455, 0.435, 0.0198], ["O", "2a", 0.479, 0.1921, 0.0709], ["O", "2a", 0.4942, 0.7748, 0.5459]], "relaxed_in": "r²SCAN", "starting_structure": "a measured one from the Crystallography Open Database"}, "ground_state": {"method": "r²SCAN", "program": "our DFT code", "energy_above_hull_meV_per_atom": 0, "magnetic_order": "none"}, "notes_on_the_results": {"notes": ["Charges from +1 to −1 were calculated, in a supercell of 100 atoms whose images lie 8.7 Å apart. There, at one mean-value k-point, away from Γ, VASP relaxed 13 defect structures with PBEsol, and then, with r²SCAN, the best at each charge that the defect held. A relaxation stops, often at its first step in the second functional, once it is predicted to gain under 4 meV more in the first or 8 meV in the second, and that gain is counted. One that runs out of steps may have up to 50 meV left. The size correction (after Kumagai and Oba) uses a static permittivity of 5.6 to 7.1 by axis. Of two sites it is on the one that is lowest at a charge of +1, by 0.05 eV in PBEsol. Its other charges were started only there, and on another site its levels may differ.", "VASP then ran HSE06 on three of the defect's structures and on the perfect cell, with the atoms held. Those are the states that were stable in r²SCAN or might become so, and the hybrid hasn't tested any other charge. The valence-band top is the perfect cell's highest level, moved by r²SCAN's step from its k-point to the true top, and the gap of 7.5 eV is HSE06's by our DFT code.", "As the Fermi level rises through the gap, the defect's charge goes from +1 to −1. (+1/−1) lies 5.00 eV above the valence-band top and 2.48 eV below the conduction-band bottom. It takes more than one electron at once (negative U), and there the charge 0 lies 0.85 eV higher.", "Counting from the valence-band top, the study from r²SCAN's energies, in the same gap, has (+1/−1) at 4.94 eV.", "At a charge of +1, it has 7 O at 2.28 to 2.49 Å, where Sr had 7 O at 2.47 to 2.64 Å. At a charge of −1, it has 7 O at 2.20 to 2.65 Å, where Sr had 7 O at 2.47 to 2.64 Å, and one O atom has moved 1.1 Å off its site.", "HSE06 often makes so wide a gap too narrow, by a few tenths of an eV or, in the widest, by over 2 eV, so levels may lie further from one edge or both than is given, and one just inside the true gap may be missed."]}, "run_times": {"this_property": ["Our DFT code, r²SCAN single point (50 atoms, 20 k-points): 15 s on 16 vCPUs (AMD EPYC).", "Our DFT code, HSE06 single point with band energies (50 atoms, 12 k-points, bands at 1 k-point): 4.1 min on 32 vCPUs (AMD EPYC).", "Our DFT code, r²SCAN single point with band energies (50 atoms, 32 k-points, bands at 4 k-points): 25 s on 16 vCPUs (AMD EPYC).", "Our DFT code, r²SCAN DFPT Γ-point phonons, permittivity and Born charges with their ground state (50 atoms, 20 k-points, further k-points of its own for the field's response): 7.2 min on 16 vCPUs (AMD EPYC).", "pydefect, finite-size charge corrections, 14 runs: 2 to 4 s each on 4 vCPUs, summing to 38 s.", "Its runs, timed or not, include those on the perfect crystal, and the semilocal search for the defect's structures."]}}